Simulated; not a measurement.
{"formula": "Cu2Ag2Zn3", "space_group": "C2/m", "property": "relaxed structure and formation energy", "method": {"name": "r²SCAN", "program": "dft", "known_error": "On alloys and other crystals with few anions or none in our tests, it missed measured formation enthalpies by 0.05 eV per atom and volumes by 1.5% on average. Its competing phases and elements may have used any of our builds. Put on one zero, their energies agreed within 0.13 meV per atom in nine of ten, but about one magnetic run in fifty ended in another state."}, "notes": ["A learned potential took the relaxation's first steps, and DFT finished it. No distortion of lower symmetry was looked for, except any that an order of spins or orbitals brings, so the crystal may be unstable against one.", "The hull is built from a list of measured and predicted phases of these elements, in the same method. Most of those were relaxed by a learned potential and then loosely by DFT, which in a few left the potential's cell as it was.", "In our tests the cohesive energies of 22 transition metals missed by 0.4 eV per atom on average, and a compound carries its elements' errors in proportion.", "The states at the Fermi level are averaged over about 0.1 eV.", "A label such as Zn1 counts that element's sites, in the structure's order.", "The formation energy is relative to fcc Cu, fcc Ag and hcp Zn.", "Our list of phases has no other structure of this formula, so none was compared."], "structure": {"cell": {"a": 8.461, "b": 3.907, "c": 6.03, "beta": 97.91}, "sites": [["Cu", "4i", 0.1322, 0, 0.4241], ["Ag", "4i", 0.2923, 0, 0.8469], ["Zn", "2a", 0, 0, 0], ["Zn", "4i", 0.4184, 0, 0.3077]], "relaxed_in": "r²SCAN", "before_relaxation": {"source": "a calculated one from the Alexandria database", "space_group": "C2/m", "cell": {"a": 8.624, "b": 3.96, "c": 6.113, "beta": 97.81}, "sites": [["Cu", "4i", 0.1325, 0, 0.4252], ["Ag", "4i", 0.2933, 0, 0.847], ["Zn", "2a", 0, 0, 0], ["Zn", "4i", 0.4174, 0, 0.3084]]}}, "values": {"formation_energy_eV_per_atom": -0.023, "energy_above_hull_meV_per_atom": 66, "cohesive_energy_eV_per_atom": 2.59, "band_gap_eV": 0.0, "states_at_fermi_level_per_eV_per_atom": 0.26, "unenhanced_sommerfeld_coefficient_mJ_per_K2_per_mol_of_atoms": 0.62, "density_g_per_cm3": 9.07, "volume_Å3_per_atom": 14.1, "magnetic_order": "none", "dimensions_of_bonding": 3, "is_polar": false, "nearest_neighbours_Å": {"Cu–Cu": 2.53, "Zn–Zn": 2.53, "Cu–Zn": 2.61, "Cu–Ag": 2.68}, "neighbours": {"Cu": "3 Cu (1 at 2.53 and 2 at 2.85 Å), 6 Zn (3 at 2.61, 1 at 2.65 and 2 at 2.69 Å) and 3 Ag (2 at 2.68 and 1 at 2.72 Å) [cuboctahedron]", "Ag": "3 Cu (2 at 2.68 and 1 at 2.72 Å), 7 Zn at 2.70 to 2.84 Å and 2 Ag at 2.85 Å [cuboctahedron]", "Zn1": "2 Cu at 2.65 Å, 6 Ag (4 at 2.70 and 2 at 2.76 Å) and 4 Zn at 2.84 Å [cuboctahedron]", "Zn2": "3 Zn (1 at 2.53 and 2 at 2.84 Å), 5 Cu (3 at 2.61 and 2 at 2.69 Å) and 4 Ag (2 at 2.72, 1 at 2.74 and 1 at 2.84 Å) [cuboctahedron]"}, "lowest_mixture_of_other_formulas": [{"formula": "Cu5Zn8", "space_group": "I-43m", "share_of_atoms": 0.684, "formation_energy_eV_per_atom": -0.126, "structure_is_from": "the Materials Project"}, {"formula": "Ag", "share_of_atoms": 0.286}, {"formula": "Cu3Zn", "space_group": "Pm-3m", "share_of_atoms": 0.03, "formation_energy_eV_per_atom": -0.076, "structure_is_by_analogy": true}], "energy_above_that_mixture_meV_per_atom": 66}, "notes_on_the_results": {"notes": ["No lower state came from starting with parallel spins."]}, "run_times": {"relaxation_and_ground_state": ["The learned potential PET-MAD, first guess at the structure, which DFT may not use (7 atoms): 11 s on 4 vCPUs (AMD EPYC).", "r²SCAN single point, 4 runs (7 atoms): from 7 s (100 k-points, spin-polarised) to 16 s (360 k-points, spin-polarised, light settings) on 4 vCPUs (AMD EPYC), summing to 43 s.", "r²SCAN single point (7 atoms, 972 k-points): 18 s on 16 vCPUs (Intel Xeon).", "r²SCAN relaxation, 2 runs (7 atoms): 14 s (400 k-points, 9 steps) and 22 s (972 k-points, 6 steps) on 16 vCPUs.", "r²SCAN single point with band energies (7 atoms, 480 k-points, bands at 593 k-points): 16 s on 16 vCPUs (Intel Xeon).", "Together these used 22 vCPU-minutes."]}}